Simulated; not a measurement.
{"formula": "Li4Be3(PO4)3Br", "space_group": "P-43n", "property": "relaxed structure and formation energy", "method": {"name": "r²SCAN", "program": "dft", "known_error": "On oxides and halides in our tests, it missed measured formation enthalpies by 0.07 eV per atom and volumes by 1% on average. Its competing phases and elements may have used any of our builds. Put on one zero, their energies agreed within 0.13 meV per atom in nine of ten, but about one magnetic run in fifty ended in another state."}, "notes": ["A learned potential took the relaxation's first steps, and DFT finished it. No distortion of lower symmetry was looked for, except any that an order of spins or orbitals brings, so the crystal may be unstable against one.", "The hull is built from a list of measured and predicted phases of these elements, in the same method. Most of those were relaxed by a learned potential and then loosely by DFT, which in a few left the potential's cell as it was.", "Our list of phases has no other structure of this formula, so none was compared.", "The gap in r²SCAN is typically 20 to 30% too narrow, by our tests."], "values": {"formation_energy_eV_per_atom": -2.653, "energy_above_hull_meV_per_atom": 0, "cohesive_energy_eV_per_atom": 5.4, "band_gap_eV": 6.68, "gap_is_direct": true, "least_direct_gap_eV": 6.68, "density_g_per_cm3": 2.65, "volume_Å3_per_atom": 11.43, "magnetic_order": "none", "dimensions_of_bonding": 3, "is_polar": false, "nearest_neighbours_Å": {"P–O": 1.54, "Be–O": 1.62, "Li–O": 1.96, "Li–Br": 2.56}, "neighbours": {"Li": "3 O at 1.96 Å and 1 Br at 2.56 Å [LiO₃Br tetrahedron]", "Be": "4 O at 1.62 Å [BeO₄ tetrahedron]", "P": "4 O at 1.54 Å", "O": "1 P at 1.54 Å, 1 Be at 1.62 Å and 1 Li at 1.96 Å", "Br": "4 Li at 2.56 Å"}, "shortest_distances_of_other_pairs_Å": {"Li–Be": 3.0}, "lowest_mixture_of_other_formulas": [{"formula": "LiBePO4", "space_group": "R3", "share_of_atoms": 0.913, "formation_energy_eV_per_atom": -2.701, "structure_is_by_analogy": true}, {"formula": "LiBr", "space_group": "P6_3mc", "share_of_atoms": 0.087, "formation_energy_eV_per_atom": -1.743, "structure_is_from": "the Materials Project"}], "energy_above_that_mixture_meV_per_atom": -35}, "structure": {"cell": {"a": 8.07}, "sites": [["Li", "8e", 0.1828, 0.1828, 0.1828], ["Be", "6c", 0.25, 0.5, 0], ["P", "6d", 0.25, 0, 0.5], ["O", "24i", 0.0814, 0.3639, 0.6444], ["Br", "2a", 0, 0, 0]], "relaxed_in": "r²SCAN", "before_relaxation": {"source": "a calculated one from the Materials Project", "space_group": "P-43n", "cell": {"a": 8.172}, "sites": [["Li", "8e", 0.1834, 0.1834, 0.1834], ["Be", "6c", 0.25, 0.5, 0], ["P", "6d", 0.25, 0, 0.5], ["O", "24i", 0.0789, 0.363, 0.6451], ["Br", "2a", 0, 0, 0]]}}, "notes_on_the_results": {"notes": ["Through its 3 O and 1 Br, Li shares corners with 3 Li (Li–Br–Li 109°), 3 Be and 3 P. Through its 4 O, Be shares corners with 4 Li and 4 P. Through its 4 O, P shares corners with 4 Li and 4 Be.", "The formation energy is relative to bcc Li, hcp Be, black P (measured enthalpies usually start from red P or else from white P, which lies higher), O₂ molecules and solid Br₂.", "The LiBr in the mixture lies 7 meV per atom below its usual form, which is in space group Fm-3m (COD 9008664).", "The relaxed crystal is itself among the listed phases, one from the Materials Project, and the Materials Project or the COD lists a sample in its space group.", "No moments survive from a start with parallel spins.", "The band gap is direct, at Γ."]}, "run_times": {"relaxation_and_ground_state": ["The learned potential PET-MAD, first guess at the structure, which DFT may not use (46 atoms): 15 s on 4 vCPUs (AMD EPYC).", "r²SCAN single point (46 atoms, 3×3×3 k-mesh, spin-polarised): 39 s on 4 vCPUs (AMD EPYC).", "r²SCAN single point (46 atoms, 5×5×5 k-mesh): 13 s on 16 vCPUs (AMD EPYC).", "r²SCAN relaxation (46 atoms, 3×3×3 k-mesh, 4 steps): 11 s on 16 vCPUs (AMD EPYC).", "r²SCAN single point with band energies (46 atoms, 3×3×3 k-mesh, bands at 26 k-points): 22 s on 16 vCPUs (AMD EPYC).", "r²SCAN single point with band energies (46 atoms, 3×3×3 k-mesh, bands at 3 k-points): 22 s on 4 vCPUs (AMD EPYC).", "Together these used 17 vCPU-minutes."]}}